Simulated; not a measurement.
{"formula": "Y2Si2O7", "space_group": "C2/m", "property": "large polarons", "method": {"name": "r²SCAN, by Fröhlich's model and Feynman's solution of it, from the band masses, the Born charges and the vibrations at Γ", "program": "dft", "known_error": "In our tests on six simple semiconductors and halides, the electrons' coupling lay within 20% of the value that follows from measurements in five (listed by Devreese, arXiv:cond-mat/0004497) and was half of it in CuCl (whose measured phonon we took from memory), and holes, edges of d or f bands and compounds of Pb, Bi or Po weren't tested."}, "notes": ["Masses are in electron masses, at the polar phonons' energy from each band edge, and α is the Fröhlich coupling. The model leaves out short-range forces, which can trap a carrier whatever its α.", "The remaining notes are on the crystal's structure and ground state.", "The gap in r²SCAN is typically 20 to 30% too narrow, by our tests."], "values": {"electron_frohlich_coupling": 2.24, "electron_polaron_binding_meV": 169, "electron_polaron_mass_m_e": 0.87, "hole_frohlich_coupling": null, "hole_polaron_binding_meV": null, "hole_polaron_mass_m_e": null, "mean_longitudinal_polar_phonon_meV": 73}, "structure": {"cell": {"a": 6.884, "b": 8.992, "c": 4.733, "beta": 101.81}, "sites": [["Y", "4g", 0, 0.3066, 0], ["Si", "4i", 0.2178, 0, 0.4127], ["O", "2c", 0, 0, 0.5], ["O", "4i", 0.3798, 0, 0.7143], ["O", "8j", 0.2357, 0.1489, 0.2224]], "relaxed_in": "r²SCAN", "starting_structure": "a measured one from the Crystallography Open Database"}, "ground_state": {"method": "r²SCAN", "program": "dft", "energy_above_hull_meV_per_atom": 0, "magnetic_order": "none"}, "notes_on_the_results": {"notes": ["ε∞ is 3.06 and ε₀ is 8.68, and 1/ε∞ − 1/ε₀, as a mean over directions, is 0.212. The longitudinal polar modes that screen most lie between 37 and 137 meV. One mean stands for them only roughly.", "Electrons, at Γ: the conductivity mass is 0.56, and α uses ⟨√m⟩² = 0.56. Summed over the polar modes, α is 2.24, and with a mean phonon of 73 meV the length √(ħ/2mω) is 9.6 Å. The polaron is bound by 169 meV, and its mass is 0.87.", "Holes, at Γ: the conductivity mass is 2.8, and α uses ⟨√m⟩² = 3.4. Summed over the polar modes, α is 5.49, and with a mean phonon of 73 meV the length √(ħ/2mω) is 3.9 Å. The polaron is bound by 436 meV, and its mass is 37. With the band's anisotropy, the coupling is taken to add to the polaron's mass as α = 6.89 would in a round band. By direction and band, the masses run from about 1.2 to 6.4 or more, so one mass stands for them only roughly. The polaron's mass is unsure, since at so strong a coupling it rises steeply with any error in α, and the carrier may trap itself. None of these numbers for the holes counts as a value, since in r²SCAN another valley, or a flat stretch of the band, lies within 0.05 eV of their edge, and the model leaves that out."]}, "run_times": {"this_property": ["r²SCAN DFPT Γ-point phonons, permittivity and Born charges with their ground state (11 atoms, 75 k-points): 2.1 min on 16 vCPUs (AMD EPYC).", "r²SCAN single point with band energies, 4 runs (11 atoms, 75 k-points): from 7 s (bands at 105 k-points) to 11 s (bands at 15 k-points) on 4 vCPUs (AMD EPYC), summing to 38 s.", "Together these used 37 vCPU-minutes."]}}